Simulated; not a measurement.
{"series": "Ir through openings in monolayer InSe", "what_changes": "the opening", "about": "These values are gathered from the members' own records, and the series may have further members that aren't given here. A pair of members is compared in the methods that have both. The methods disagree on it if two put it in opposite orders, each by more than any stated margin, and it's otherwise too close to tell if one is within that margin. Signs are counted likewise. A percentage is null where the mean size is within the margin. Agreement between methods doesn't show that they're right.", "quantities": [{"quantity": "the barrier for one neutral atom to pass through, from where it lands on the upper face (0 where it falls into the opening; a low one can hide a deep trap, as it leaves out the energy to get away), in eV", "methods_and_checks": ["Plane-wave PAW DFT in our DFT code, on a neutral, free-standing sheet. r²SCAN+rVV10 (in TaS₂ and NbS₂, rev-vdW-DF2) relaxed the minima and paths, which the learned potential PET-MAD-S 1.6 proposed, and the other functionals are single points at its structures. The barriers are unchecked, as we found no measured one for a metal's passage through a known opening. Against related measurements, mostly on supported sheets or bulk crystals, r²SCAN+rVV10 missed two of our marks. Taking a top under the free atom's energy plus 0.3 eV as passable, it gave 4 of 5 reported outcomes (3 of them inferred with DFT's help), but not the only one that was blocked, Au at bilayer silica. For K on graphene it gave a binding 46% (0.46 eV) stronger, and a height just over 7% lower, than those on graphite, against marks of 25% and 7%. It met our marks on 6 bond lengths in graphene's holes (1.2% off on average; 4 are EXAFS fits of N-doped carbon powders) and on adatoms' sites and magnetism (5 of 6 right, but not Co's site). The search can miss a lower path or minimum. A second one, with other random starts and twice the effort, moved 5 of 58 random cases' barriers by over 0.1 eV: one down by 0.4 eV (53%), and four up by 8 to 14%. Another learned potential led DFT to a barrier over 0.1 eV lower in 2 of 27 (by 4 to 5%), and to such a deeper minimum in 1 of 28 (by 7% of its binding). Cells about twice as large moved 10 barriers by 0.05 eV on average (1.5% of their mean, but 45% of the smallest), and their binding energies by up to 7%, though the cases that depend most on the k-mesh weren't among them. In 4 cases VASP, on the same structures, differed by up to 0.02 eV in the barrier (at most 8%) and up to 0.13 eV in the binding energy (29% of that one)."], "members": [{"member": "no defect", "note": "A trap lies on the path, out of which the atom has to climb about 1.6 eV in r²SCAN+rVV10, more than the barrier from above.", "r²SCAN+rVV10": 0.73, "HSE06+rVV10": 0.72, "rev-vdW-DF2": 0.69, "RPBE": 0.82}, {"member": "one Se vacancy in the upper face", "note": "A trap lies on the path, out of which the atom has to climb about 3.4 eV in r²SCAN+rVV10, more than the barrier from above. On the way from below the atom meets a trap, out of which it has to climb about 2.6 eV in r²SCAN+rVV10, more than the barrier from that side.", "r²SCAN+rVV10": 1.46, "HSE06+rVV10": 1.32, "rev-vdW-DF2": 1.02, "RPBE": 1.12}], "agreement": {"margin": 0.1, "all methods": {"on_each_member's_sign": {"agree": 2, "disagree": 0}, "on_each_pair's_order": {"agree": 1, "disagree": 0}}, "HSE06+rVV10 against r²SCAN+rVV10": {"on_each_member's_sign": {"agree": 2, "disagree": 0}, "on_each_pair's_order": {"agree": 1, "disagree": 0}, "mean_difference": -0.075, "mean_absolute_difference_as_percent_of_the_mean_size": 6.8, "mean_absolute_difference_in_changes_between_members_as_percent_of_their_mean_size": 17.8}, "rev-vdW-DF2 against r²SCAN+rVV10": {"on_each_member's_sign": {"agree": 2, "disagree": 0}, "on_each_pair's_order": {"agree": 1, "disagree": 0}, "mean_difference": -0.24, "mean_absolute_difference_as_percent_of_the_mean_size": 21.9, "mean_absolute_difference_in_changes_between_members_as_percent_of_their_mean_size": 54.8}, "RPBE against r²SCAN+rVV10": {"on_each_member's_sign": {"agree": 2, "disagree": 0}, "on_each_pair's_order": {"agree": 1, "disagree": 0}, "mean_difference": -0.125, "mean_absolute_difference_as_percent_of_the_mean_size": 19.6, "mean_absolute_difference_in_changes_between_members_as_percent_of_their_mean_size": 58.9}}}, {"quantity": "the atom's binding energy in the deepest minimum that was found at the opening with the sheet's atoms in their places, from the free atom (positive where it binds), in eV", "methods_and_checks": ["Plane-wave PAW DFT in our DFT code, on a neutral, free-standing sheet. r²SCAN+rVV10 (in TaS₂ and NbS₂, rev-vdW-DF2) relaxed the minima and paths, which the learned potential PET-MAD-S 1.6 proposed, and the other functionals are single points at its structures. The barriers are unchecked, as we found no measured one for a metal's passage through a known opening. Against related measurements, mostly on supported sheets or bulk crystals, r²SCAN+rVV10 missed two of our marks. Taking a top under the free atom's energy plus 0.3 eV as passable, it gave 4 of 5 reported outcomes (3 of them inferred with DFT's help), but not the only one that was blocked, Au at bilayer silica. For K on graphene it gave a binding 46% (0.46 eV) stronger, and a height just over 7% lower, than those on graphite, against marks of 25% and 7%. It met our marks on 6 bond lengths in graphene's holes (1.2% off on average; 4 are EXAFS fits of N-doped carbon powders) and on adatoms' sites and magnetism (5 of 6 right, but not Co's site). The search can miss a lower path or minimum. A second one, with other random starts and twice the effort, moved 5 of 58 random cases' barriers by over 0.1 eV: one down by 0.4 eV (53%), and four up by 8 to 14%. Another learned potential led DFT to a barrier over 0.1 eV lower in 2 of 27 (by 4 to 5%), and to such a deeper minimum in 1 of 28 (by 7% of its binding). Cells about twice as large moved 10 barriers by 0.05 eV on average (1.5% of their mean, but 45% of the smallest), and their binding energies by up to 7%, though the cases that depend most on the k-mesh weren't among them. In 4 cases VASP, on the same structures, differed by up to 0.02 eV in the barrier (at most 8%) and up to 0.13 eV in the binding energy (29% of that one)."], "members": [{"member": "no defect", "r²SCAN+rVV10": 5.65, "HSE06+rVV10": 5.65, "rev-vdW-DF2": 5.68, "RPBE": 4.55}, {"member": "one Se vacancy in the upper face", "r²SCAN+rVV10": 7.22, "HSE06+rVV10": 7.1, "rev-vdW-DF2": 7.13, "RPBE": 6.22}], "agreement": {"margin": 0.1, "all methods": {"on_each_member's_sign": {"agree": 2, "disagree": 0}, "on_each_pair's_order": {"agree": 1, "disagree": 0}}, "HSE06+rVV10 against r²SCAN+rVV10": {"on_each_member's_sign": {"agree": 2, "disagree": 0}, "on_each_pair's_order": {"agree": 1, "disagree": 0}, "mean_difference": -0.06, "mean_absolute_difference_as_percent_of_the_mean_size": 0.9, "mean_absolute_difference_in_changes_between_members_as_percent_of_their_mean_size": 7.6}, "rev-vdW-DF2 against r²SCAN+rVV10": {"on_each_member's_sign": {"agree": 2, "disagree": 0}, "on_each_pair's_order": {"agree": 1, "disagree": 0}, "mean_difference": -0.03, "mean_absolute_difference_as_percent_of_the_mean_size": 0.9, "mean_absolute_difference_in_changes_between_members_as_percent_of_their_mean_size": 7.6}, "RPBE against r²SCAN+rVV10": {"on_each_member's_sign": {"agree": 2, "disagree": 0}, "on_each_pair's_order": {"agree": 1, "disagree": 0}, "mean_difference": -1.05, "mean_absolute_difference_as_percent_of_the_mean_size": 16.3, "mean_absolute_difference_in_changes_between_members_as_percent_of_their_mean_size": 6.4}}}]}